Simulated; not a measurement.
{"formula": "Ba6Mn5O16", "space_group": "Cmce", "property": "electronic permittivity and Born charges", "method": {"name": "HSE06 perturbation theory, with the ions held, on the structure from r²SCAN+U (U = 1.7 eV on Mn), in its magnetic order", "program": "dft", "known_error": "In our tests of HSE06 on 15 magnetic insulators, beside four in which it gave no value or didn't finish, the electronic permittivity was typically 6% from the measured one, and no crystal's mean error was much over 10%, except in two compounds of Eu, whose values were 20 and 51% too high."}, "notes": ["The indices and the reflectance, at normal incidence, hold well below the gap and above the vibrations, and the polarisability is by Clausius and Mossotti's relation. A single permittivity is a mean over directions, and the single index and the reflectance follow from the mean electronic permittivity. The principal indices are listed lowest first, and the birefringence is their spread.", "Tensors have x along a and y in the plane of a and b, and a Born tensor is that of the atom at its site's listed position, with a row for each direction of the field. An element's sites are numbered in the structure's order.", "The structure's stability wasn't tested in HSE06.", "The remaining notes are on the crystal's structure and ground state.", "In our tests on oxides, the gap in r²SCAN with a U missed measured ones by 0.5 eV on average, and was about as often too wide as too narrow.", "r²SCAN+U can choose the wrong magnetic order, or give one to a crystal that really has none."], "caution": "The crystal's structure or ground state is in some doubt; see the notes after the results.", "structure": {"cell": {"a": 5.716, "b": 13.167, "c": 20.071}, "sites": [["Ba", "8f", 0, 0.0838, 0.322], ["Ba", "8f", 0, 0.1239, 0.8363], ["Ba", "8f", 0, 0.1452, 0.5222], ["Mn", "4a", 0, 0, 0], ["Mn", "8f", 0, 0.121, 0.0928], ["Mn", "8f", 0, 0.2543, 0.6885], ["O", "8e", 0.25, 0.2399, 0.25], ["O", "8f", 0, 0.0891, 0.1841], ["O", "8f", 0, 0.1169, 0.684], ["O", "8f", 0, 0.1451, 0.9984], ["O", "16g", 0.2164, 0.2241, 0.1151], ["O", "16g", 0.2232, 0.0183, 0.069]], "relaxed_in": "r²SCAN+U (U = 1.7 eV on Mn)", "starting_structure": "a measured one from the Crystallography Open Database"}, "values": {"electronic_permittivity": 4.63, "refractive_index": 2.15, "principal_refractive_indices": [2.056, 2.163, 2.233], "birefringence": 0.177, "reflectance_below_the_gap": 0.134, "electronic_polarisability_Å3_per_formula_unit": 49.4, "electronic_permittivity_tensor": [[4.23, 0, 0], [0, 4.68, 0], [0, 0, 4.99]], "born_charges_e": [{"site": "Ba1", "mean": 2.95, "tensor": [[3.17, 0, 0], [0, 2.93, -0.07], [0, -0.34, 2.77]]}, {"site": "Ba2", "mean": 2.91, "tensor": [[2.92, 0, 0], [0, 3.18, -0.82], [0, -0.54, 2.62]]}, {"site": "Ba3", "mean": 2.97, "tensor": [[3.04, 0, 0], [0, 3.2, 0.85], [0, 0.37, 2.66]]}, {"site": "Mn1", "mean": 3.44, "tensor": [[2.23, 0, 0], [0, 3.52, 1.2], [0, 2.2, 4.58]]}, {"site": "Mn2", "mean": 3.42, "tensor": [[2.02, 0, 0], [0, 3.57, 1.15], [0, 2.22, 4.67]]}, {"site": "Mn3", "mean": 4.33, "tensor": [[4.3, 0, 0], [0, 3.7, -0.56], [0, -0.86, 4.97]]}, {"site": "O1", "mean": -2.77, "tensor": [[-3.63, 0, -1.84], [0, -1.22, 0], [-2.15, 0, -3.45]]}, {"site": "O2", "mean": -2.36, "tensor": [[-1.45, 0, 0], [0, -2.59, 0.12], [0, -0.08, -3.05]]}, {"site": "O3", "mean": -2.29, "tensor": [[-1.71, 0, 0], [0, -3.65, -0.15], [0, 0, -1.52]]}, {"site": "O4", "mean": -2.18, "tensor": [[-1.26, 0, 0], [0, -2.69, 0.15], [0, -0.42, -2.6]]}, {"site": "O5", "mean": -2.16, "tensor": [[-2.15, -0.33, 0.17], [-0.49, -2.08, -0.18], [0.08, -0.73, -2.25]]}, {"site": "O6", "mean": -2.19, "tensor": [[-2.11, 0.42, -0.33], [0.44, -2.03, -0.34], [-0.29, -0.86, -2.42]]}]}, "ground_state": {"method": "r²SCAN+U", "program": "dft", "energy_above_hull_meV_per_atom": 0, "magnetic_order": "antiferromagnetic"}, "notes_on_the_results": {"notes": ["The remaining notes are on the crystal's structure and ground state.", "In rougher runs, whose k-points may differ, another magnetic order lies only 1.4 meV per Mn above the one that is given, and has a gap in r²SCAN+U that is about 0.3 eV narrower."]}, "run_times": {"this_property": ["HSE06 single point (108 atoms, 4 k-points, spin-polarised): 9.0 min on 16 vCPUs (Intel Xeon).", "HSE06 DFPT permittivity and Born charges with their ground state (108 atoms, 4 k-points, further k-points of its own for the field's response, spin-polarised): 69 min on 32 vCPUs (Intel Xeon).", "Together these used 39 vCPU-hours."]}}